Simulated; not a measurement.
{"film": "amorphous Ga₂O₃", "defect": "one H in an oxygen vacancy", "method": "Plane-wave PAW DFT in VASP 6.6.1, with the potentials In_d, Ga_d_GW, Zn, O and H, at 450 eV, in a periodic amorphous cell of about 72 metal atoms, made self-consistent at the one k-point (¼, ¼, ¼). Each run begins with a rough one in PBEsol, which in a charged cell gives a BRMIX warning, as it starts from neutral atoms. Every run is a single point at a structure that r²SCAN relaxed in our DFT code, in a cell that a learned potential had quenched. A defect's structure is a minimum from a search about one site. It needn't be the lowest there, nor its charge the stable one. The cell has one defect for about 100 O, and a uniform background cancels any charge. Its O are matched to the perfect film's by the least movement, which also names any vacant site, and a distance from the defect is from the nearest of that site and its H. r²SCAN and LAK are meta-GGAs, and HSE06 is a screened hybrid. A shift is a core electron's binding energy, as XPS sees it, less its element's mean in the perfect cell. An initial-state shift has no hole, and is that of the depth of r²SCAN's 1s level, for the metals too. A shift with the hole comes from the cost in total energy of taking an electron from one atom's O 1s, In 3d, Ga 2p or Zn 2p shell and out of the cell, while the valence electrons relax, without spin, and the atoms and the other core electrons are held. That cost less the 1s level's depth is set against its mean over eight O, or two atoms of that metal, drawn at random from the perfect cell, and the difference is added to the initial-state shift. A defect's cell is aligned with the perfect one on the levels of the half of the atoms that lie furthest from the defect. The atoms described are any hydroxyl's O, the nearest metal to any H on metal and, where electrons are trapped, the nearby metal or pair of metals whose spheres gain most s electrons in r²SCAN. Beside an H, those must also match the metals that hold the electrons in our DFT code. If that leaves no O or no metal, the most changed one is added, which is that within 4 Å whose 1s level the defect moves most, up or down. In, Ga and Zn count as bonded to O within 2.65, 2.35 and 2.5 Å, and to H within 2.45, 2.2 and 2.25, and H to O within 1.3.", "film's_making": "The film is modelled by 8 cubic, periodic and stoichiometric cells of 180 atoms, with no surface and no hydrogen of their own. A learned potential cooled each from a melt, at 10 K/ps from 1,900 to 700 K, at no pressure. r²SCAN relaxed the cells to zero pressure, though a cube keeps a shear stress of about 1 GPa, and aged them: it put a vacancy (neutral, and +2) or a proton at each O, or a hydride beside each metal atom, relaxed, undid that and relaxed again, and kept any form that was over 0.04 eV lower with no O–O or metal–metal bond. A wider search can still find lower ones. A sputtered or ALD film isn't made so, and its structure may differ.", "known_errors": "An initial-state shift can have the wrong sign beside a defect: in our first 450 or so defects, r²SCAN's hole added 0.4 to 1.0 eV at a hydroxyl, and took 0.3 to 1.0 eV from a metal with trapped electrons, 0.2 ± 0.1 from a hydride's metal and 0.1 ± 0.2 from an O beside a vacancy. Beside a charged defect that was alone, with no free carriers, the shifts would be roughly 0.2 eV higher for each positive charge and lower for each negative one, which can be 100% of them, and that isn't added. The few drawn atoms leave the zero of the shifts with a hole unsure by about 0.04 eV, or 8% of a shift of 0.5 eV. In five defects' cells, a cutoff of 600 eV or four k-points moved r²SCAN's shifts by at most 0.01 eV, or 2% of their mean size. Between gases, such shifts were within about 5% of those of PySCF with all electrons, though each metal had only two or three gases. No larger cell was tried, and no second code has repeated a film.", "lab_check": "Against hydroxyls' measured O 1s shifts in eight crystalline hydroxides and oxyhydroxides, r²SCAN's were 14% (0.16 eV) off on average, mostly too small, which passes our bar of 25%. LAK's and HSE06's were 12% off. In amorphous InGaZnO₄, ZnGa₂O₄ and ZnAl₂O₄, seven separations of O 1s from a metal's line, less the same in that metal's own oxide, were 92% (0.23 eV) off in r²SCAN, which misses that bar, though the sources themselves scatter by 0.1 to 0.3 eV. The shifts of metal–metal bonds in GaSe and InSe had the right sign and were 33% too small, but are too few for a test. No shift at a vacancy or a hydride was checked.", "series": "XPS shifts: single H atoms in oxygen vacancies in amorphous Ga₂O₃", "cell": {"name": "cell 6, site 112", "atoms_with_no_defect": "Ga72 O108", "side_Å": 12.91, "film's_density_g/cm³": 5.26}, "charge": "+1", "hydrogen_is": "H on metal", "metals_about_the_vacant_site_in_the_perfect_film": "Ga3", "atoms_within_4_Å_of_the_defect_or_described_below,_by_their_numbers_in_this_cell,_xyz_in_Å": "the vacant site: -0.23 -0.60 0.10; H 179: 0.00 0.00 0.00; Ga 4: -0.53 0.92 1.15; Ga 16: 1.48 -2.01 0.05; Ga 10: -1.28 -1.64 -1.55; O 84: 0.22 -2.62 -1.05; O 177: 0.60 0.76 2.61; O 129: 1.72 -1.66 1.80; O 128: -0.25 -0.61 -2.74; O 104: -2.39 0.96 1.19; O 105: 2.46 -0.94 -1.11; O 73: -2.66 -0.44 -1.44; O 109: -1.36 -1.65 2.67; O 112: 2.15 2.02 -1.03; O 85: -0.18 2.16 -2.28; O 149: -0.66 2.78 1.35; Ga 33: -3.39 -0.17 0.22; Ga 6: 1.62 -0.62 -2.74; Ga 20: 2.29 0.02 2.36; O 91: -2.19 -3.21 -1.08; Ga 24: -1.00 0.97 -3.36; O 79: 3.36 0.93 1.13; O 141: -3.60 -1.88 0.87; Ga 51: -0.15 -2.81 3.27; Ga 47: 3.86 0.09 -0.45; Ga 2: -0.97 3.58 -1.46", "atoms": [{"line": "O 1s of atom 84", "is": "the most changed O within 4 Å", "neighbours_(and_how_many_O_each_metal_has)": "Ga at 1.78 Å (4 O), Ga at 1.86 Å (4 O), Ga at 2.10 Å (5 O)", "from_the_defect_Å": 2.37, "in_the_perfect_film": "Ga at 1.85 Å (5 O), Ga at 1.96 Å (5 O), Ga at 1.97 Å (5 O)", "moved_from_there_Å": 0.3, "initial-state_shift_in_r²SCAN_eV": 0.3, "of_which_the_change_from_the_perfect_film_eV": 0.68, "shift_with_the_hole_eV": {"r²SCAN": 0.24, "LAK": 0.25, "HSE06": 0.26}}, {"line": "Ga 2p of atom 4", "is": "the nearest metal to an H on metal", "neighbours": "O at 1.86, 1.86 and 1.87 Å; H at 1.56 Å; nearest metal Ga at 2.96 Å", "from_the_defect_Å": 1.56, "in_the_perfect_film": "O at 1.83, 1.86, 1.86 and 1.92 Å; nearest metal Ga at 2.97 Å", "moved_from_there_Å": 0.35, "initial-state_shift_in_r²SCAN_eV": 0.2, "of_which_the_change_from_the_perfect_film_eV": -0.01, "shift_with_the_hole_eV": {"r²SCAN": 0.1, "LAK": 0.09, "HSE06": 0.11}}], "other_atoms_within_4_Å": {"columns": "the atom (and its neighbours), its distance from the defect in Å, its initial-state shift in r²SCAN, and the change in that from the perfect film, in eV", "rows": ["Ga 16 (4 O, was 5 O) 2.21 0.56 0.35", "Ga 10 (4 O, was 5 O) 2.22 0.71 0.74", "O 177 (Ga3) 2.79 0.33 -0.06", "O 129 (Ga3) 2.79 0.35 -0.12", "O 128 (Ga3) 2.82 0.61 0.40", "O 104 (Ga3) 2.84 -0.01 -0.12", "O 105 (Ga3) 2.86 0.96 0.36", "O 73 (Ga3) 2.89 0.57 0.37", "O 109 (Ga2) 2.99 -0.69 -0.23", "O 112 (Ga2, was Ga3) 3.12 -1.08 -0.53", "O 85 (Ga3) 3.15 0.06 -0.20", "O 149 (Ga3) 3.16 -0.16 0.12", "Ga 33 (4 O) 3.20 0.12 0.08", "Ga 6 (4 O) 3.24 0.26 0.13", "Ga 20 (4 O) 3.29 0.32 -0.11", "O 91 (Ga3) 3.48 -0.01 0.15", "Ga 24 (4 O) 3.64 -0.15 0.08", "O 79 (Ga3) 3.66 0.57 0.12", "O 141 (Ga3) 3.69 0.15 0.11", "Ga 51 (4 O) 3.86 -0.12 -0.27", "Ga 47 (4 O, was 5 O) 3.89 0.53 0.16", "Ga 2 (4 O) 3.99 -0.02 -0.15"]}, "initial-state_shifts_in_r²SCAN_of_the_cell's_107_O": {"mean_change_from_the_perfect_film_of_the_14_within_4_Å_eV": 0.08, "greatest_eV": {"here": 1.46, "at_the_same_sites_in_the_perfect_film": 1.18}, "number_over_+0.8_eV": {"here": 3, "at_the_same_sites_in_the_perfect_film": 2}}, "rough_addition_to_the_shifts_beside_the_defect_if_it_were_alone,_with_no_background_or_free_carriers,_as_a_point_charge_in_the_film's_calculated_static_permittivity_eV": 0.23, "mean_seconds_for_one_hole_on_16_vCPUs,_with_the_last_two_starting_from_r²SCAN's_orbitals": {"the start in PBEsol": 286, "r²SCAN": 403, "LAK": 404, "HSE06": 2281}, "run_times": ["r²SCAN ground state, with core levels and field gradients, in VASP, 2 runs (180 atoms): 619 to 647 s each on 16 vCPUs (AMD EPYC, Intel Xeon).", "single points with a core hole in r²SCAN, then LAK, then HSE06, in VASP, 2 runs (180 atoms): 3,252 to 3,499 s each on 16 vCPUs (Intel Xeon).", "LAK ground state, with core levels and field gradients, in VASP (180 atoms): 541 s on 16 vCPUs (Intel Xeon).", "HSE06 ground state, with core levels and field gradients, in VASP (180 atoms): 3,944 s on 16 vCPUs (AMD EPYC)."]}